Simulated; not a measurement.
{"formula": "CsPb", "space_group": "I4_1/acd", "property": "effective masses", "method": {"name": "r²SCAN without spin–orbit coupling or phonons, as the bare bands' conductivity masses, averaged over each edge's carriers at 300 K", "program": "The DFT code and BoltzTraP2 26.3.1", "known_error": "In our tests against HSE06 with spin–orbit coupling, r²SCAN's mean masses were 8% off for the electrons of 12 semiconductors and 13% off for the holes of nine, which were mostly too light."}, "notes": ["A carrier's mass is the harmonic mean over directions.", "The distance to the next band is the least at one k-point, among the states within 0.1 eV of the edge.", "A density-of-states mass gives the effective density of states at 300 K, and can lie under the conductivity mass where a band isn't parabolic.", "Spin–orbit coupling on its heavy atoms can change the masses markedly."], "caution": "The crystal's structure or ground state is in some doubt; see the notes after the results.", "structure": {"origin_choice": 2, "cell": {"a": 12.432, "c": 20.295}, "sites": [["Cs", "16e", 0.1412, 0, 0.25], ["Cs", "16f", 0.1194, 0.3694, 0.125], ["Pb", "32g", 0.0616, 0.1417, 0.4293]], "relaxed_in": "r²SCAN", "starting_structure": "a calculated one from the Open Quantum Materials Database"}, "values": {"electron_mass_mₑ": 0.39, "electron_masses_by_direction_mₑ": {"in the ab plane": 0.43, "along c": 0.33}, "electron_density_of_states_mass_mₑ": 0.41, "effective_density_of_conduction_states_at_300_K_per_cm3": 6.5e+18, "conduction_bottom_at": "Γ", "distance_to_the_next_conduction_band_eV": 0.0, "hole_mass_mₑ": 0.75, "hole_masses_by_direction_mₑ": {"in the ab plane": 0.97, "along c": 0.52}, "hole_density_of_states_mass_mₑ": 0.67, "effective_density_of_valence_states_at_300_K_per_cm3": 1.4e+19, "valence_top_at": "Γ", "distance_to_the_next_valence_band_eV": 0.16}, "ground_state": {"method": "r²SCAN", "program": "dft", "energy_above_hull_meV_per_atom": 0, "magnetic_order": "none"}, "notes_on_the_results": {"notes": ["The remaining notes are on the crystal's structure and ground state.", "The ground state's band edges weren't searched for again with spin–orbit coupling, so its gap with that may be too wide.", "Spin–orbit coupling narrows the gap in r²SCAN little, if at all. In our tests on such compounds of Pb, Bi or Po, that gap was typically 20 to 30% narrower than HSE06's, which may itself be too wide."]}, "run_times": {"this_property": ["r²SCAN single point with band energies, 6 runs (32 atoms, 16 k-points): from 19 s (bands at 8 k-points) to 3.4 min (bands at 320 k-points) on 16 vCPUs (AMD EPYC), summing to 11 min.", "BoltzTraP2, band interpolation and Boltzmann transport (32 atoms, 10 bands, 276 irreducible k-points): 4 s on 4 vCPUs (AMD EPYC).", "Together these used 3.0 vCPU-hours."]}}